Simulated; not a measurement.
{"formula": "ScTe", "space_group": "P6_3/mmc", "property": "barrier to an atom's migration", "of": {"atom": "Sc", "mechanism": "interstitial", "path": "the easiest"}, "method": {"name": "r²SCAN+rVV10 in a supercell, on paths from nudged elastic bands in the learned potential PET-MAD", "program": "The DFT code, with UPET 0.3.1 and ASE 3.30 for the paths"}, "notes": ["The barrier is the least energy, above the lowest form of one isolated interstitial, at which the hops that were found join into an endless path. The energy to make the interstitial, its binding to other defects, and zero-point motion are left out.", "The supercell has 48 atoms and repeats every 10.7 Å, with the crystal's lattice held. The interstitial is neutral, since the crystal is a metal.", "The potential's own figures and the hops' lengths come from structures that the learned potential PET-MAD relaxed and DFT didn't. The potential was trained on r²SCAN.", "The search follows a limited number of forms and hops, and can miss a lower path.", "Fixed settings of the search for hops, unless a run says otherwise: BFGS relaxes the defect's forms to 0.015 eV/Å or for 150 steps, whichever comes first. Each hop is first relaxed halfway along, in up to 5 of the roomiest ways past the atoms in between. Only hops that may bear on a barrier, and a few more, get a band, by one of those ways. Another way gets one only if its middle lies below that band's top, so a lower way can be missed. A band starts with 5 to 9 images between its ends, and has springs of 1 eV/Å² and the improved tangent. FIRE moves it to 0.3 eV/Å or for 25 steps, and then, with its top image climbing and looser limits for the others, to 0.04 eV/Å or for 80 steps. A band that passes a resting place is split there. A top image that hasn't settled is then moved on its own, by BFGS. A hop is given up if its ends relax to other places, if over 0.12 eV/Å is left on its top image, or if an atom jumps over 2.2 Å between images. In a larger cell BFGS relaxes each form and saddle to 0.01 eV/Å or for 110 steps, with a saddle kept from moving along its band. Any band still running 120 minutes into the search is stopped, and so is any relaxation at 180 minutes.", "Fixed settings of DFT's correction of a hop: it takes up to 10 quasi-Newton steps, which start from the potential's force constants and move no atom over 0.2 Å. They end once the next is predicted to change the energy by under 0.02 eV, or 0.06 after the last that is allowed, and that change is added. A saddle whose first forces reach 0.15 eV/Å (rms) is also tested by a step off it, if any step is left.", "The values leave out spin–orbit coupling."], "structure": {"cell": {"a": 4.116, "c": 6.902}, "sites": [["Sc", "2a", 0, 0, 0], ["Te", "2c", "1/3", "2/3", 0.25]], "relaxed_in": "r²SCAN+rVV10", "starting_structure": "a calculated one from the Materials Project"}, "values": {"barrier_eV": 0.98, "path_crosses_the_crystal": "in the ab plane", "hops_calculated_in_DFT": [{"between": "two like interstitial sites", "atoms_move_by_Å": [2.93, 2.93], "saddle_above_the_lowest_form_eV": 0.98}, {"between": "two like interstitial sites", "atoms_move_in_step": false, "atoms_move_by_Å": [2.93, 2.93], "saddle_above_the_lowest_form_eV": 1.24}, {"between": "two like interstitial sites", "length_Å": 4.17, "saddle_above_the_lowest_form_eV": 1.38}], "neighbours_of_the_atom_that_moves_farthest": {"at_the_limiting_saddle": "4 Te at 2.65 to 2.81 Å and 5 Sc at 2.99 to 3.48 Å", "nearest_other_atom_there": "Sc at 3.58 Å", "nearest_Te_there_had_they_not_moved": "2.33 to 2.81 Å", "nearest_Te_when_it_is_on_its_lattice_site": "6 at 2.94 Å"}, "by_the_learned_potential_alone": {"barrier_without_size_correction_eV": 1.32, "energies_along_the_limiting_hop_without_size_correction_eV": [0.0, 0.21, 0.85, 1.26, 1.29, 1.32, 0.94, 0.2, 0.0], "limiting_hop_bows_by_Å": 0.4}}, "ground_state": {"method": "r²SCAN+rVV10", "program": "dft", "energy_above_hull_meV_per_atom": 0, "magnetic_order": "none"}, "notes_on_the_results": {"notes": ["As the potential relaxes it in this supercell, without DFT, the interstitial is at (0.67, 0.33, 0.25), with 4 Te at 2.69 to 3.13 Å and 6 Sc at 3.06 Å.", "The barrier isn't corrected for the strain between the defect and its periodic copies, which is often worth 0.1 eV. The potential's correction, from a cell of 192 atoms (17.9 Å), wasn't applied, since the potential misses r²SCAN+rVV10's energy for a form or saddle here by over 0.2 eV.", "On the potential's interstitial and saddle, r²SCAN+rVV10 found forces of 0.10 eV/Å (rms). Relaxing them in r²SCAN+rVV10 moved atoms by up to 0.19 Å. That took 1 step for the interstitial and 2 steps for the saddle.", "Of 7 candidate hops, the potential has a finished band for 5. With no correction for the cell's size, it has the limiting hop's top at 1.32 eV. The lowest hops that this calculation left to the potential are one in which 2 atoms move together, by 5.05 and 2.93 Å, with its top at 1.73 eV by a path that bows 2.1 Å; one in which 2 atoms move together, by 2.93 and 2.93 Å, at 1.73 eV. Those with no finished band include one of 4.12 Å along a, whose roughly relaxed middle lies at 3.15 eV.", "Joining hops into one network in all three directions takes 1.24 eV, by a calculation that rests partly on structures which only the potential relaxed.", "In the supercell the potential has 1.32 eV for the saddle that limits its own easiest path, and on the same structures, with no atom moved, a second potential, PET-OMat, has 1.22 eV.", "The remaining notes are on the crystal's structure and ground state.", "Another structure of this formula, a measured one (COD 2018282) in space group P6_3/mmc too but with its atoms arranged differently, lies 17 meV per atom above the crystal."]}, "run_times": {"this_property": ["The learned potential PET-MAD, relaxations and nudged elastic bands for an interstitial's hops, then single points of the smaller cell in PET-OMat (49 atoms, at least 5 paths, minima and saddles relaxed again with 193 atoms): 16 min on 16 vCPUs (AMD EPYC).", "The learned potential PET-MAD, finite-difference Hessian to precondition DFT's steps, 4 runs (49 atoms): 24 to 47 s each on 4 vCPUs (AMD EPYC), summing to 2.5 min.", "r²SCAN+rVV10 single point, 9 runs (49 atoms, 50 k-points): 44 s to 2.5 min each on 16 vCPUs, summing to 18 min.", "Together these used 9.1 vCPU-hours."]}}